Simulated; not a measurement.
{"material": "ZrB₁₂ on AlN(10-10)", "family": "contacts to nitride semiconductors", "design": {"semiconductor": "AlN", "face": "(10-10)", "contact": "ZrB12"}, "name": "ZrB₁₂ on AlN(10-10)", "semiconductor": "AlN", "semiconductor_face": "(10-10)", "contact": "ZrB12", "contact_structure": "relaxed from COD 8100741", "contact_space_group": "Fm-3m", "spin": "none, so any magnetic order is left out", "terminating_element": null, "segregated_element": null, "method": "Periodic cells of alternating semiconductor and contact, each with two interfaces and its own orientation of the contact, which takes the strain. The learned potential PET-MAD chose each cell's endings and arrangement. Our DFT code then relaxed all but the semiconductor's middle in r²SCAN (PAW, 480 eV). A barrier joins r²SCAN's Fermi level to the bulk's HSE06 band edges through the electrostatic potential in that middle, with spin–orbit coupling in the valence edge. It and the interface energy are means of the cell's two interfaces. The interface energy is against the bulk semiconductor and the strained contact, whose strain energy is the learned potential's, at the chemical potentials given, which are in the middle of any range that is left free, and against the pure element for any added atoms. That with no reservoir has each cell at the potentials that favour it least, of those that the two crystals allow. A relaxation has settled once its forces are under 0.12 eV/Å and the next step promises under 0.03 eV, or once they are under 0.35 eV/Å and two steps have gained under 0.03 eV.", "check_against_measurements": {"summary": "This method failed its comparison with measurements on such contacts. Against published electron barriers of 13 contacts on GaN and AlN, it was 1.16 eV off (root mean square), though studies of n-type and p-type layers differ by more than that among themselves. Within one study, the difference between two contacts was 1.00 eV off, which is worse than the 0.42 eV of predicting none. AlGaN₂, BN, most compounds and interface energies are unchecked. That comparison came before the search was made to favour stoichiometric faces, and a rerun of most of its cases was still worse than predicting none. The calculated gaps of GaN and AlN are 3.15 and 5.61 eV, against a measured 3.43 (Liu et al., MRS Proceedings) and 6.02 (Physical Review B 82, 075208, 2010). So these values are this method's, and aren't known to be a real contact's.", "properties": {}}, "notes": ["with one cell, the barrier is that of the arrangement found, and another search could give a different one", "every interface is clean and at 0 K; the search lets the outer 3 to 4 Å of each crystal mix, which for a reactive metal can take up most or all of the contact, as that may be only 11 Å thick", "the search is short and can miss the lowest arrangement, and the barriers have no image lowering or band bending", "the k-mesh is shifted to leave out the zone's centre, so states at a band's very edge aren't sampled; a negative barrier means that the Fermi level lies in the band, and its size is rough", "VASP supplied the band edges' small steps from the k-mesh to the true extrema, and the spin–orbit shift", "in choosing the cells, any more or less N than a stoichiometric face has was priced at whichever end of the semiconductor's range of chemical potentials favours it least"], "electron_barrier_eV": 1.94, "hole_barrier_eV": 3.67, "hse06_band_gap_eV": 5.61, "interface_energy_J_per_m2": 2.5, "interface_energy_with_no_reservoir_J_per_m2": 2.8, "values_are": "means over the cells", "cells_without_a_result": 0, "barrier_standard_error_eV": 0.27, "barrier_standard_error_is": "from the 0.27 eV by which such a contact's cells usually scatter", "chemical_potentials_against_the_elements_eV": {"Al": -1.63, "N": -1.63, "Zr": -1.48, "B": -0.12}, "cells": [{"contact_face": "(111)", "contact_strains_percent": [2.9, -4.9], "area_angstrom2": 46.3, "formula": "Al54B82N54Zr8", "electron_barrier_eV": 1.94, "hole_barrier_eV": 3.67, "interface_energy_J_per_m2": 2.5, "k_mesh": [6, 4, 1], "largest_force_eV_per_angstrom": 0.095, "relaxation_settled": true, "thickest_mixed_layer_angstrom": 0.0, "contact_atoms": 90, "contact_atoms_over_3.6_angstrom_from_the_semiconductors": 66, "structure_from_the_learned_potential": {"lattice_angstrom": [[0.0, 4.974, 0.0], [-9.318, 0.0, 0.0], [0.435, -0.012, 39.968]], "species": ["B", "B", "B", "B", "B", "B", "B", "B", "B", "B", "B", "B", "B", "B", "B", "B", "B", "B", "Zr", "Zr", "B", "B", "B", "B", "B", "N", "Al", "N", "N", "Al", "Al", "Al", "N", "Al", "N", "Al", "N", "N", "N", "Al", "Al", "N", "Al", "N", "Al", "N", "N", "Al", "Al", "Al", "N", "Al", "N", "Al", "N", "Al", "N", "Al", "N", "Al", "N", "Al", "N", "Al", "N", "Al", "N", "Al", "N", "Al", "N", "Al", "N", "Al", "N", "Al", "N", "Al", "N", "Al", "N", "Al", "N", "Al", "N", "Al", "N", "Al", "N", "Al", "N", "Al", "N", "Al", "N", "Al", "N", "Al", "N", "Al", "N", "Al", "N", "Al", "N", "Al", "N", "Al", "N", "Al", "Al", "N", "N", "Al", "N", "Al", "N", "Al", "Al", "N", "N", "N", "Al", "N", "Al", "N", "Al", "Al", "Al", "N", "N", "Al", "N", "B", "B", "B", "B", "B", "Zr", "Zr", "B", "B", "B", "B", "B", "B", "B", "B", "B", "B", "B", "B", "B", "B", "B", "B", "B", "B", "B", "B", "B", "B", "B", "B", "Zr", "Zr", "B", "B", "B", "B", "B", "B", "B", "B", "B", "B", "B", "B", "B", "B", "B", "B", "B", "B", "B", "B", "B", "B", "B", "B", "Zr", "Zr", "B", "B", "B", "B", "B", "B"], "cartesian_positions_angstrom": [[-4.831, 0.53, -15.777], [-6.324, 4.709, -15.762], [-1.645, 0.568, -15.726], [-4.792, 2.234, -15.82], [-6.308, 2.994, -15.683], [-3.234, 3.134, -15.715], [-0.141, 4.732, -15.626], [-3.24, 4.781, -15.771], [-0.162, 3.025, -15.63], [-7.899, 0.577, -15.609], [-7.898, 2.23, -15.564], [-1.705, 2.257, -15.529], [-4.4, 1.319, -14.272], [-2.633, 0.667, -14.267], [-7.163, 4.822, -14.175], [-8.811, 3.845, -14.128], [-2.919, 2.37, -14.111], [-7.2, 3.045, -14.082], [-4.831, 3.921, -13.976], [-0.202, 1.349, -13.815], [-5.915, 0.851, -13.214], [-1.974, 4.845, -12.933], [-0.571, 3.765, -12.753], [-6.456, 2.329, -12.673], [-2.562, 3.273, -12.652], [-6.204, 3.077, -11.374], [-6.183, 0.054, -11.301], [-0.093, 3.16, -11.298], [-3.053, 3.024, -11.2], [-3.034, 4.955, -11.102], [-0.089, 0.059, -11.045], [-7.799, 2.532, -10.42], [-7.761, 0.625, -10.382], [-4.643, 2.446, -10.382], [-4.647, 0.557, -10.332], [-1.555, 2.485, -10.237], [-1.56, 0.628, -10.13], [-7.775, 3.09, -8.619], [-4.659, 3.063, -8.596], [-7.76, 4.992, -8.528], [-4.658, 4.964, -8.514], [-1.55, 3.09, -8.482], [-1.554, 4.973, -8.388], [-6.214, 0.595, -7.653], [-6.215, 2.495, -7.663], [-9.286, 0.603, -7.604], [-3.133, 0.593, -7.594], [-9.3, 2.498, -7.615], [-3.123, 2.487, -7.611], [-6.212, 0.016, -5.829], [-6.214, 3.085, -5.869], [-3.114, 0.008, -5.799], [-3.111, 3.087, -5.835], [0.01, 0.012, -5.803], [0.006, 3.09, -5.838], [-7.765, 2.501, -4.931], [-7.765, 0.602, -4.931], [-4.659, 2.501, -4.931], [-4.659, 0.602, -4.931], [-1.553, 2.501, -4.931], [-1.553, 0.602, -4.931], [-4.659, 0.014, -3.138], [-4.659, 3.089, -3.138], [-1.553, 0.014, -3.138], [-1.553, 3.089, -3.138], [-7.765, 0.014, -3.138], [-7.765, 3.089, -3.138], [-6.212, 2.501, -2.242], [-6.212, 0.602, -2.242], [-3.106, 2.501, -2.242], [-3.106, 0.602, -2.242], [0.0, 2.501, -2.242], [0.0, 0.602, -2.242], [-3.106, 0.014, -0.448], [-3.106, 3.089, -0.448], [0.0, 0.014, -0.448], [0.0, 3.089, -0.448], [-6.212, 0.014, -0.448], [-6.212, 3.089, -0.448], [-4.659, 2.501, 0.448], [-4.659, 0.602, 0.448], [-1.553, 2.501, 0.448], [-1.553, 0.602, 0.448], [-7.765, 2.501, 0.448], [-7.765, 0.602, 0.448], [-1.553, 0.014, 2.242], [-1.553, 3.089, 2.242], [-7.765, 0.014, 2.242], [-7.765, 3.089, 2.242], [-4.659, 0.014, 2.242], [-4.659, 3.089, 2.242], [-3.106, 2.501, 3.138], [-3.106, 0.602, 3.138], [0.0, 2.501, 3.138], [0.0, 0.602, 3.138], [-6.212, 2.501, 3.138], [-6.212, 0.602, 3.138], [0.0, 0.014, 4.931], [0.0, 3.089, 4.931], [-6.212, 0.014, 4.931], [-6.212, 3.089, 4.931], [-3.106, 0.014, 4.931], [-3.106, 3.089, 4.931], [-1.544, 2.496, 5.799], [-1.548, 0.601, 5.835], [-7.764, 2.503, 5.829], [-7.763, 0.599, 5.869], [-4.668, 2.5, 5.803], [-4.666, 0.604, 5.838], [-1.536, 4.975, 7.61], [-4.676, 4.986, 7.614], [-1.525, 3.081, 7.594], [-4.69, 3.091, 7.604], [-7.761, 4.983, 7.661], [-7.763, 3.083, 7.653], [-3.103, 2.488, 8.388], [-3.109, 0.605, 8.481], [-9.318, 2.478, 8.516], [-6.216, 2.507, 8.528], [-9.318, 0.577, 8.594], [-6.202, 0.606, 8.617], [-3.097, 3.117, 10.131], [-3.103, 4.974, 10.237], [-0.01, 3.044, 10.334], [-0.017, 4.934, 10.381], [-6.214, 3.114, 10.383], [-6.175, 5.021, 10.418], [-4.569, 2.548, 11.044], [-1.624, 2.468, 11.104], [-1.606, 0.534, 11.204], [-4.567, 0.675, 11.299], [-7.792, 2.543, 11.302], [-7.773, 0.59, 11.373], [-2.1, 0.781, 12.654], [-7.527, 4.81, 12.665], [-4.1, 1.275, 12.752], [-2.699, 2.346, 12.931], [-8.081, 3.34, 13.216], [-4.448, 3.822, 13.821], [-9.146, 1.423, 13.981], [-1.748, 4.849, 14.112], [-6.786, 0.551, 14.081], [-5.171, 1.347, 14.128], [-6.82, 2.33, 14.17], [-2.035, 3.145, 14.267], [-0.27, 3.791, 14.279], [-2.958, 4.736, 15.534], [-6.082, 4.707, 15.563], [-6.08, 3.053, 15.601], [-1.421, 2.285, 15.771], [-4.5, 0.529, 15.632], [-1.429, 0.64, 15.714], [-4.519, 2.234, 15.626], [-7.675, 0.494, 15.688], [-9.191, 4.708, 15.83], [-3.017, 3.046, 15.73], [-7.652, 2.211, 15.765], [-9.146, 3.005, 15.783], [-2.472, 3.949, 17.143], [-7.106, 1.29, 17.166], [-0.766, 3.168, 17.233], [-5.539, 0.491, 17.099], [-1.0, 4.888, 17.246], [-5.541, 2.228, 17.097], [-7.448, 3.792, 17.59], [-3.135, 1.442, 17.545], [-0.086, 2.372, 18.605], [-5.124, 4.687, 18.544], [-0.549, 0.713, 18.675], [-4.933, 3.009, 18.475], [-8.106, 1.162, 18.601], [-3.472, 4.05, 18.54], [-1.369, 2.089, 19.762], [-5.898, 4.866, 20.172], [-9.209, 3.09, 20.163], [-4.323, 0.596, 19.798], [-9.0, 4.73, 19.938], [-4.524, 2.238, 20.005], [-1.301, 0.426, 20.23], [-6.072, 3.158, 19.782], [-7.468, 0.676, 20.193], [-2.906, 2.914, 19.748], [-7.64, 2.377, 19.797], [-2.844, 4.574, 20.212], [-0.758, 1.57, 21.434], [-5.44, 3.658, 21.372], [-8.63, 0.517, 21.482], [-3.681, 3.192, 21.293], [-8.418, 2.197, 21.423], [-4.137, 4.858, 21.36], [-6.081, 1.308, 22.385], [-1.091, 3.922, 22.432], [-8.008, 4.715, 22.864], [-3.24, 2.395, 22.724], [-8.005, 2.977, 22.868], [-3.462, 0.676, 22.735], [-6.44, 3.779, 22.803], [-1.76, 1.461, 22.829]]}, "structure_relaxed_in_r2scan": {"lattice_angstrom": [[0.0, 4.974, 0.0], [-9.318, 0.0, 0.0], [0.356, 0.006, 39.967]], "species": ["B", "B", "B", "B", "B", "B", "B", "B", "B", "B", "B", "B", "B", "B", "B", "B", "B", "B", "Zr", "Zr", "B", "B", "B", "B", "B", "N", "Al", "N", "N", "Al", "Al", "Al", "N", "Al", "N", "Al", "N", "N", "N", "Al", "Al", "N", "Al", "N", "Al", "N", "N", "Al", "Al", "Al", "N", "Al", "N", "Al", "N", "Al", "N", "Al", "N", "Al", "N", "Al", "N", "Al", "N", "Al", "N", "Al", "N", "Al", "N", "Al", "N", "Al", "N", "Al", "N", "Al", "N", "Al", "N", "Al", "N", "Al", "N", "Al", "N", "Al", "N", "Al", "N", "Al", "N", "Al", "N", "Al", "N", "Al", "N", "Al", "N", "Al", "N", "Al", "N", "Al", "N", "Al", "N", "Al", "Al", "N", "N", "Al", "N", "Al", "N", "Al", "Al", "N", "N", "N", "Al", "N", "Al", "N", "Al", "Al", "Al", "N", "N", "Al", "N", "B", "B", "B", "B", "B", "Zr", "Zr", "B", "B", "B", "B", "B", "B", "B", "B", "B", "B", "B", "B", "B", "B", "B", "B", "B", "B", "B", "B", "B", "B", "B", "B", "Zr", "Zr", "B", "B", "B", "B", "B", "B", "B", "B", "B", "B", "B", "B", "B", "B", "B", "B", "B", "B", "B", "B", "B", "B", "B", "B", "Zr", "Zr", "B", "B", "B", "B", "B", "B"], "cartesian_positions_angstrom": [[-4.788, 0.565, -15.79], [-6.285, 4.752, -15.745], [-1.599, 0.593, -15.718], [-4.747, 2.267, -15.771], [-6.265, 3.041, -15.652], [-3.194, 3.161, -15.728], [-0.091, 4.779, -15.641], [-3.19, 4.799, -15.761], [-0.126, 3.065, -15.658], [-7.858, 0.628, -15.578], [-7.865, 2.274, -15.561], [-1.657, 2.294, -15.591], [-4.311, 1.327, -14.258], [-2.589, 0.641, -14.256], [-7.127, 4.875, -14.152], [-8.778, 3.882, -14.126], [-2.827, 2.372, -14.136], [-7.19, 3.095, -14.069], [-4.765, 3.942, -13.937], [-0.207, 1.397, -13.826], [-5.786, 0.897, -13.199], [-1.902, 4.903, -12.885], [-0.59, 3.693, -12.786], [-6.468, 2.356, -12.717], [-2.468, 3.268, -12.713], [-6.219, 3.072, -11.378], [-6.156, 0.052, -11.332], [-0.094, 3.169, -11.295], [-3.042, 3.054, -11.243], [-3.034, 5.006, -11.12], [-0.129, 0.087, -11.105], [-7.81, 2.538, -10.457], [-7.777, 0.628, -10.404], [-4.639, 2.467, -10.421], [-4.641, 0.585, -10.296], [-1.56, 2.506, -10.255], [-1.559, 0.65, -10.089], [-7.774, 3.097, -8.62], [-4.655, 3.08, -8.593], [-7.764, 5.005, -8.574], [-4.656, 4.982, -8.522], [-1.552, 3.104, -8.468], [-1.553, 4.987, -8.386], [-6.221, 0.602, -7.649], [-6.215, 2.504, -7.684], [-9.278, 0.609, -7.592], [-3.133, 0.602, -7.573], [-9.297, 2.506, -7.629], [-3.126, 2.496, -7.622], [-6.215, 0.017, -5.847], [-6.214, 3.084, -5.864], [-3.115, 0.01, -5.805], [-3.111, 3.09, -5.824], [0.013, 0.014, -5.815], [0.007, 3.091, -5.83], [-7.765, 2.501, -4.931], [-7.765, 0.602, -4.931], [-4.659, 2.501, -4.931], [-4.659, 0.602, -4.931], [-1.553, 2.501, -4.931], [-1.553, 0.602, -4.931], [-4.659, 0.014, -3.138], [-4.659, 3.089, -3.138], [-1.553, 0.014, -3.138], [-1.553, 3.089, -3.138], [-7.765, 0.014, -3.138], [-7.765, 3.089, -3.138], [-6.212, 2.501, -2.242], [-6.212, 0.602, -2.242], [-3.106, 2.501, -2.242], [-3.106, 0.602, -2.242], [0.0, 2.501, -2.242], [0.0, 0.602, -2.242], [-3.106, 0.014, -0.448], [-3.106, 3.089, -0.448], [0.0, 0.014, -0.448], [0.0, 3.089, -0.448], [-6.212, 0.014, -0.448], [-6.212, 3.089, -0.448], [-4.659, 2.501, 0.448], [-4.659, 0.602, 0.448], [-1.553, 2.501, 0.448], [-1.553, 0.602, 0.448], [-7.765, 2.501, 0.448], [-7.765, 0.602, 0.448], [-1.553, 0.014, 2.242], [-1.553, 3.089, 2.242], [-7.765, 0.014, 2.242], [-7.765, 3.089, 2.242], [-4.659, 0.014, 2.242], [-4.659, 3.089, 2.242], [-3.106, 2.501, 3.138], [-3.106, 0.602, 3.138], [0.0, 2.501, 3.138], [0.0, 0.602, 3.138], [-6.212, 2.501, 3.138], [-6.212, 0.602, 3.138], [0.0, 0.014, 4.931], [0.0, 3.089, 4.931], [-6.212, 0.014, 4.931], [-6.212, 3.089, 4.931], [-3.106, 0.014, 4.931], [-3.106, 3.089, 4.931], [-1.544, 2.498, 5.805], [-1.547, 0.604, 5.823], [-7.761, 2.504, 5.847], [-7.762, 0.597, 5.863], [-4.672, 2.501, 5.815], [-4.666, 0.604, 5.83], [-1.534, 4.984, 7.621], [-4.679, 4.992, 7.628], [-1.524, 3.089, 7.574], [-4.698, 3.095, 7.593], [-7.76, 4.991, 7.683], [-7.756, 3.089, 7.649], [-3.105, 2.501, 8.386], [-3.107, 0.617, 8.468], [-9.32, 2.493, 8.523], [-6.213, 2.519, 8.574], [-9.321, 0.591, 8.592], [-6.201, 0.611, 8.62], [-3.099, 3.138, 10.089], [-3.098, 4.993, 10.256], [-0.017, 3.073, 10.295], [-0.018, 4.955, 10.421], [-6.198, 3.116, 10.404], [-6.166, 5.027, 10.457], [-4.529, 2.575, 11.104], [-1.624, 2.52, 11.12], [-1.616, 0.569, 11.242], [-4.563, 0.683, 11.296], [-7.82, 2.54, 11.331], [-7.756, 0.588, 11.379], [-2.188, 0.784, 12.712], [-7.506, 4.845, 12.717], [-4.067, 1.21, 12.787], [-2.754, 2.419, 12.884], [-8.187, 3.386, 13.198], [-4.45, 3.887, 13.824], [-9.208, 1.458, 13.937], [-1.828, 4.862, 14.136], [-6.784, 0.61, 14.069], [-5.196, 1.398, 14.126], [-6.846, 2.391, 14.152], [-2.067, 3.131, 14.255], [-0.344, 3.817, 14.257], [-2.999, 4.784, 15.591], [-6.109, 4.763, 15.561], [-6.115, 3.117, 15.577], [-1.465, 2.316, 15.76], [-4.53, 0.582, 15.657], [-1.462, 0.679, 15.726], [-4.565, 2.295, 15.64], [-7.709, 0.556, 15.652], [-9.228, 4.756, 15.772], [-3.056, 3.084, 15.717], [-7.688, 2.268, 15.746], [-9.185, 3.055, 15.788], [-2.498, 3.946, 17.151], [-7.142, 1.346, 17.144], [-0.838, 3.171, 17.234], [-5.574, 0.549, 17.094], [-1.0, 4.89, 17.229], [-5.609, 2.286, 17.09], [-7.542, 3.865, 17.634], [-3.122, 1.473, 17.578], [-0.177, 2.39, 18.581], [-5.097, 4.757, 18.503], [-0.553, 0.709, 18.653], [-5.064, 3.064, 18.464], [-8.138, 1.26, 18.576], [-3.507, 3.986, 18.541], [-1.392, 2.126, 19.8], [-5.97, 4.828, 20.086], [-9.211, 3.108, 20.132], [-4.392, 0.616, 19.823], [-9.098, 4.743, 20.015], [-4.504, 2.252, 19.938], [-1.396, 0.459, 20.148], [-6.093, 3.086, 19.887], [-7.513, 0.601, 20.083], [-2.893, 2.947, 19.822], [-7.635, 2.338, 19.885], [-2.899, 4.612, 20.167], [-0.79, 1.5, 21.428], [-5.477, 3.751, 21.394], [-8.552, 0.58, 21.499], [-3.748, 3.193, 21.313], [-8.521, 2.276, 21.462], [-4.122, 4.877, 21.381], [-6.071, 1.383, 22.335], [-1.18, 3.962, 22.388], [-8.008, 4.776, 22.876], [-3.303, 2.402, 22.737], [-8.042, 3.039, 22.872], [-3.459, 0.683, 22.73], [-6.475, 3.837, 22.823], [-1.802, 1.461, 22.816]]}}], "notes_on_the_results": {"notes": ["the search could add or remove atoms at the chemical potentials given, as if from a reservoir, and the interface energy includes what that gained; had the two crystals been their only source, with pure elements left over, the same cells would give 2.80 J/m², or less if those elements reacted in turn"]}, "run_times": ["structure search with the learned potential PET-MAD (198 atoms): 1,076 s on 16 vCPUs (AMD EPYC).", "r²SCAN relaxation in our DFT code (198 atoms): 778 s on 16 vCPUs (Intel Xeon).", "r²SCAN single point in our DFT code (198 atoms): 859 s on 16 vCPUs (Intel Xeon)."]}